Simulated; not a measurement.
{"formula": "Nd2W2O7(TeO3)2", "space_group": "P-1", "property": "elastic stiffness", "method": {"name": "r²SCAN, from the stresses under strains of about 1% with the atoms relaxed, at 0 K", "program": "our DFT code", "known_error": "In our tests of r²SCAN on semiconductors and insulators without moments, the bulk modulus was typically 6% from the measured one (167 crystals), and the shear modulus 4%, mostly too high (57)."}, "notes": ["The constants are the independent ones, in Voigt's notation, with x along a and y in the plane of a and b.", "The first three moduli are a polycrystal's, as Hill's means of Reuss's and Voigt's bounds, and they give the sound speeds and the Debye temperature. The hydrostatic bulk modulus is a single crystal's, in the limit of zero pressure. The minimum conductivity is Cahill's estimate of what vibrations alone would carry in the same solid fully disordered, at high temperature, and isn't the crystal's.", "An elastically stable crystal can still have unstable vibrations.", "With 4f held in the core, any softening from those electrons' order or their response to a strain is left out. In our tests on 19 such crystals of trivalent lanthanides, eight of them elements, the bulk modulus was typically 4% from the measured one.", "The values leave out spin–orbit coupling.", "The remaining notes are on the crystal's structure and ground state.", "Nd is calculated as trivalent, with its 4f electrons held in the core, so their moment and levels are left out. Its PAW file is pslibrary's, regenerated with an added f projector that was set by agreement with VASP.", "The gap in r²SCAN is usually too narrow, but the 4f levels that are left out, above all Pr's and Tb's, can really lie inside a wide gap, and make the real one narrower still.", "The ground state's values with spin–orbit coupling are our DFT code's without it, plus the changes that VASP finds in r²SCAN, since our DFT code can't add it with our PAW files that hold 4f electrons in the core."], "values": {"bulk_modulus_GPa": 72.2, "shear_modulus_GPa": 45.8, "young_modulus_GPa": 113, "poisson_ratio": 0.24, "elastically_stable": true, "elastic_constants_GPa": {"C11": 175, "C12": 54.8, "C13": 48.8, "C22": 131, "C23": 25.9, "C33": 111, "C44": 45.6, "C55": 45.2, "C66": 48.9, "C14": -10.6, "C15": 5.9, "C16": -19.8, "C24": -6.6, "C25": 3.0, "C26": -1.0, "C34": 6.6, "C35": -1.2, "C36": -1.9, "C45": 1.5, "C46": 1.5, "C56": -6.2}, "density_g_per_cm3": 7.0, "hydrostatic_bulk_modulus_GPa": 69.3, "bulk_modulus_bounds_GPa": [69.3, 75.1], "shear_modulus_bounds_GPa": [44.4, 47.1], "universal_anisotropy_index": 0.38, "bulk_over_shear_modulus": 1.58, "young_moduli_along_x_y_z_GPa": [129, 111, 93.8], "linear_compressibilities_along_x_y_z_per_TPa": [2.32, 5.38, 6.73], "longitudinal_sound_speed_km_per_s": 4.36, "transverse_sound_speed_km_per_s": 2.56, "mean_sound_speed_km_per_s": 2.83, "debye_temperature_K": 350, "minimum_lattice_thermal_conductivity_W_per_m_K": 0.91}, "structure": {"cell": {"a": 6.668, "b": 6.927, "c": 11.63, "alpha": 90.19, "beta": 98.15, "gamma": 93.41}, "sites": [["Nd", "2i", 0.1344, 0.3717, 0.3663], ["Nd", "2i", 0.2718, 0.8685, 0.8824], ["W", "2i", 0.251, 0.8833, 0.1886], ["W", "2i", 0.3859, 0.3726, 0.7016], ["Te", "2i", 0.253, 0.3908, 0.0497], ["Te", "2i", 0.3278, 0.8179, 0.5575], ["O", "2i", 0.0117, 0.1023, 0.8525], ["O", "2i", 0.0767, 0.3218, 0.1558], ["O", "2i", 0.1171, 0.6535, 0.4865], ["O", "2i", 0.1529, 0.4578, 0.7242], ["O", "2i", 0.1776, 0.8543, 0.679], ["O", "2i", 0.2309, 0.6678, 0.0491], ["O", "2i", 0.2948, 0.0474, 0.3091], ["O", "2i", 0.2994, 0.6556, 0.2801], ["O", "2i", 0.319, 0.2515, 0.5656], ["O", "2i", 0.3438, 0.0423, 0.0718], ["O", "2i", 0.4201, 0.1696, 0.8022], ["O", "2i", 0.4883, 0.6111, 0.6223], ["O", "2i", 0.4907, 0.5882, 0.8541]], "relaxed_in": "r²SCAN", "starting_structure": "a measured one from the Crystallography Open Database"}, "ground_state": {"method": "r²SCAN", "program": "our DFT code", "energy_above_hull_meV_per_atom": 0, "magnetic_order_without_4f_moments": "none"}, "run_times": {"this_property": ["Our DFT code, r²SCAN relaxation in a fixed cell for the elastic constants, 13 runs (38 atoms, 40 k-points): from 30 s (7 steps) to 2.8 min (8 steps) on 16 vCPUs, summing to 14 min."]}}